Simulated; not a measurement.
{"formula": "Zn(OH)F", "space_group": "Pnma", "property": "band gap", "method": {"name": "HSE06, without phonons or spin–orbit coupling, but for the values that name the coupling", "program": "dft"}, "notes": ["The remaining notes are on the crystal's structure and ground state.", "A real form can lie above another if it is made at high pressure or temperature. DFT can also misrank two forms, as r²SCAN puts rutile above anatase, and hcp Co above bcc."], "caution": "The crystal's structure or ground state is in some doubt; see the notes after the results.", "values": {"band_gap_eV": 4.82, "gap_type": "direct", "valence_top_at": "Γ", "conduction_bottom_at": "Γ", "least_direct_gap_eV": 4.82, "band_gap_with_spin_orbit_eV": 4.82}, "measured": ["Measured on Zn(OH)F (Pna21): optical gap 3.25 eV (298 K, indirect transition assumed in Tauc analysis, UV-Vis Tauc plot).", "Measured on Zn(OH)F (Pna21): optical gap 3.25 eV (298 K, indirect transition assumed, UV-Vis Tauc plot)."], "structure": {"cell": {"a": 10.312, "b": 3.127, "c": 4.63}, "sites": [["Zn", "4c", 0.1286, 0.25, 0.0153], ["O", "4c", 0.4462, 0.25, 0.29], ["H", "4c", 0.4213, 0.25, 0.0884], ["F", "4c", 0.3007, 0.25, 0.7811]], "relaxed_in": "r²SCAN", "starting_structure": "a measured one from the Crystallography Open Database"}, "ground_state": {"method": "r²SCAN", "program": "dft", "energy_above_hull_meV_per_atom": 25, "band_gap_eV": 3.4, "magnetic_order": "none"}, "notes_on_the_results": {"notes": ["Spin–orbit coupling doesn't change the gap in r²SCAN on this structure, and so is taken not to change HSE06's.", "The remaining notes are on the crystal's structure and ground state.", "The crystal lies 25 meV per atom above another structure of this formula, one built by analogy with a form of CdOHF, in space group P2_12_12_1."], "on_the_method": {"known_error": "In our tests on crystals other than halides to which it gave 4 to 6 eV, HSE06 missed 14 measured band gaps by 0.4 eV on average, nearly always too narrow, and 28 edges of absorption by as much, either way."}}, "run_times": {"this_property": ["HSE06 single point with band energies (16 atoms, 32 k-points, bands at 2 k-points): 14 s on 16 vCPUs (AMD EPYC).", "r²SCAN+SOC single point with band energies (16 atoms, 64 k-points, with a search for the band edges over many further k-points): 10 s on 16 vCPUs (AMD EPYC).", "Together these used 6.4 vCPU-minutes.", "Of these, the runs added for a study of the band edges with spin–orbit coupling (methods run: r²SCAN+SOC) used 2.7 vCPU-minutes.", "A calculation may also rest on runs that weren't added for it."]}}